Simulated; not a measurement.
{"formula": "La3Mg2Ag3", "space_group": "P6_3/mcm", "property": "orbital make-up of the electronic states", "method": {"name": "r²SCAN, with Löwdin's projections of the states", "program": "our DFT code", "known_error": "In our tests on 61 crystals, our DFT code and VASP agreed within 0.05 eV on a centre and 1 point on a share nine times in ten, but another choice of orbitals often changes a share by 10 to 60% of itself, and typically moves a centre by 0.1 eV, or by 0.3 for an early metal's d and 0.7 for a metal's p."}, "notes": ["Our DFT code projects the states on free atoms' orbitals, made orthogonal by Löwdin's method, and our own script averages over energy, so counts and shares are approximate.", "A shell's centre is the mean energy of the middle 80% of its filled states, over all its element's atoms, and its marks are the means around their 10% and 90% points. Its count includes its share of the bonds, so a formally empty shell has one too.", "Energies are from the Fermi level, and states are counted down to −12 eV, or −17 for La 5d. A shell may have gaps between its marks, so its centre is a mean and needn't be a level. Weight in a distant band can pull a mark far out, and the centre too.", "Densities of states are of both spins, and are converged to about 5%, except beside narrow peaks and in dips. Those at the Fermi level are averaged over about 0.1 eV, so beside a steep edge they take in its tail.", "The rest of the states lies in shells that aren't named, such as most elements' outer s, or in no orbital, as between the atoms. Most metals' empty p shells aren't projected on, so their neighbours' counts and shares take in part of that weight.", "The d shell of La is wide enough to take in part of the neighbours' states, so its weight in the filled states and at the Fermi level can be too high.", "The f shell of La is empty in the free atom, so its count is mixed in from other states, and its weight in the filled states and at the Fermi level depends much on the projection."], "values": {"filled_shells": {"La 5d": {"electrons_per_atom": 2.5, "centre_eV": -1.43, "lower_mark_eV": -4.6, "upper_mark_eV": -0.2}, "La 4f": {"electrons_per_atom": 0.1, "centre_eV": -1.54, "lower_mark_eV": -5.3, "upper_mark_eV": -0.1}, "Ag 4d": {"electrons_per_atom": 9.7, "centre_eV": -5.22, "lower_mark_eV": -5.5, "upper_mark_eV": -4.9}}, "states_at_the_fermi_level_per_eV_per_atom": 0.81, "mean_states_per_eV_per_atom_in_ranges_from_the_fermi_level": {"−1.5 to 0 eV": 0.65, "−0.3 to 0 eV": 0.77, "0 to 0.3 eV": 0.85, "0 to 1.5 eV": 0.93}, "shares_at_the_fermi_level_percent": {"La 5d": 66, "La 4f": 6, "Ag 4d": 2, "the rest": 25}, "states_at_the_fermi_level_per_eV_per_atom_of_its_element": {"La 5d": 1.42, "La 4f": 0.13, "Ag 4d": 0.053}}, "structure": {"cell": {"a": 8.996, "c": 6.064}, "sites": [["La", "6g", 0.2629, 0, 0.25], ["Mg", "4d", "1/3", "2/3", 0], ["Ag", "6g", 0.5979, 0, 0.25]], "relaxed_in": "r²SCAN", "starting_structure": "a calculated one from the Alexandria database"}, "ground_state": {"method": "r²SCAN", "program": "our DFT code", "energy_above_hull_meV_per_atom": 29, "magnetic_order": "none"}, "notes_on_the_results": {"notes": ["Within 1.5 eV of the Fermi level the density of states, per eV and atom and averaged over about 0.1 eV, is highest (1.29) at the upper end of that range. Within 1.5 eV of the Fermi level it is lowest (0.45) at the lower end of that range."]}, "run_times": {"this_property": ["Our DFT code, r²SCAN single point with density of states (16 atoms, 150 k-points, 891-point k-mesh for the density of states): 25 s on 16 vCPUs (AMD EPYC)."]}}